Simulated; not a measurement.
{"formula": "ZnAl2O4", "space_group": "Fd-3m", "property": "an insulator's gap by GW with its levels iterated, and r²SCAN's screening held", "method": {"name": "evGW₀, starting from the crystal as relaxed in r²SCAN", "program": "VASP 6.6.1; our DFT code", "as_run": ["evGW₀, by VASP on top of our DFT code's G₀W₀, on the structure that r²SCAN relaxed in our DFT code, without spin–orbit coupling or phonons. The levels in G are iterated, while the orbitals and the screening stay r²SCAN's. G₀W₀'s gap includes the effect of the self-energy's off-diagonal terms."], "by_quantity": ["band gap, least direct gap: evGW₀"], "in_general": "The quasiparticle levels are put back into the Green's function until they reproduce themselves, while the orbitals and the screening stay r²SCAN's. That suits s and p semiconductors, and fails where r²SCAN's bands are poor. Spin–orbit coupling and phonons are left out. On nine simple solids it missed measured gaps, with phonons' effect removed, by 0.1 eV on average and 0.4 at worst. Those tests extrapolated the basis, where this calculation takes our DFT code's correction for it, and their errors needn't hold where compact d or f levels form a band edge. None of these tests had the self-energy's off-diagonal terms. Our DFT code calculates the first step and VASP the further cycles. Our own scripts extrapolate the first step in k-points, apply our DFT code's correction for the incomplete basis and the effect of its off-diagonal terms, add the cycles' change, and interpolate onto denser bands."}, "caution": "Some of these results are doubtful; see the notes after them.", "values": {"band_gap_by_evGW₀_in_eV": 7.71, "least_direct_gap_by_evGW₀_in_eV": 7.71}, "structure": {"origin_choice": 2, "cell": {"a": 8.079}, "sites": [["Zn", "8a", 0.125, 0.125, 0.125], ["Al", "16d", 0.5, 0.5, 0.5], ["O", "32e", 0.2641, 0.2641, 0.2641]], "relaxed_in": "r²SCAN", "starting_structure": "a measured one from the Crystallography Open Database"}, "notes_on_the_results": {"notes": ["evGW₀, by VASP on top of our DFT code's G₀W₀, on the structure that r²SCAN relaxed in our DFT code, without spin–orbit coupling or phonons. The levels in G are iterated, while the orbitals and the screening stay r²SCAN's. G₀W₀'s gap includes the effect of the self-energy's off-diagonal terms.", "Band gap by evGW₀: 7.71 eV, direct, at Γ. Other k-points, in another valley or along a flat band, lie so near an edge in energy that whether the gap is direct is too close to tell.", "Between the two edge states r²SCAN gives a gap of 4.77 eV, one step of GW from it gives 7.32 and evGW₀ gives 7.71.", "One step keeps only the share Z of the correction, 0.81 at the top and 0.86 at the bottom.", "Convergence: the first step is our DFT code's, extrapolated in its k-mesh, and with that program's own correction for its incomplete basis, which VASP's cycles lack. The first step also has the self-energy's off-diagonal terms, which let the bands mix and change its gap by −0.10 eV. The cycles lack those too. What the cycles add to it is VASP's, on 16 k-points with the screening cut off at 100 eV. The numerical error is about ±0.27 eV, its largest part from the first step. That error's share from the basis isn't measured for this crystal, but is taken as 40% of G₀W₀'s correction for it, and at least 0.25 eV, with more for the cycles.", "The compact d levels of Zn converge very slowly with the basis in GW, so where they form a band edge, the gap rests on our DFT code's correction for that basis, and may be off by a few tenths of an eV. But its accuracy isn't established for Zn, where the error may be larger. Where r²SCAN mixes Zn's filled 3d levels into the valence top, the off-diagonal terms can undo part of that and raise the top, though no second code has checked by how much. The weights Z, the gaps between the same states and any remark on the bands' order are for the states before they mix.", "The self-energy's off-diagonal terms, which G₀W₀ usually leaves out, are included here."], "on_the_method": {"caveats": ["The compact d levels of Zn converge very slowly with the basis in GW, so where they form a band edge, the gap rests on our DFT code's correction for that basis, and may be off by a few tenths of an eV. But its accuracy isn't established for Zn, where the error may be larger.", "The self-energy's off-diagonal terms, which G₀W₀ usually leaves out, are included here.", "The numerical error is about ±0.27 eV, its largest part from the first step. That error's share from the basis isn't measured for this crystal, but is taken as 40% of G₀W₀'s correction for it, and at least 0.25 eV, with more for the cycles."], "uncertainty_of_the_calculation": {"band gap": "0.27 eV"}}}, "run_times": {"this_calculation": ["Our DFT code, G₀W₀@r²SCAN quasiparticle energies with their ground state, 2 runs (14 atoms, 341 bands, 100 eV screening cutoff): 19 s (16 k-points) and 90 s (4×4×4 k-mesh) on 4 vCPUs.", "Our DFT code, G₀W₀@r²SCAN quasiparticle energies without the basis correction, with their ground state (14 atoms, 4×4×4 k-mesh, 341 bands, 100 eV screening cutoff): 60 s on 4 vCPUs (Intel Xeon).", "Our DFT code, G₀W₀@r²SCAN quasiparticle energies with the basis correction, with their ground state (14 atoms, 4×4×4 k-mesh, 229 bands, 100 eV screening cutoff): 68 s on 4 vCPUs (Intel Xeon).", "Our DFT code, G₀W₀@r²SCAN quasiparticle energies with the basis correction and off-diagonal terms, with their ground state (14 atoms, 4×4×4 k-mesh, 229 bands, 100 eV screening cutoff): 34 s on 4 vCPUs (Intel Xeon).", "Our DFT code, r²SCAN single point with band energies (14 atoms, 4×4×4 k-mesh, bands at 3 k-points): 6 s on 4 vCPUs (AMD EPYC)."]}}